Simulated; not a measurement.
{"formula": "AgCuAl2O4", "space_group": "P-6m2", "property": "self-trapping of a carrier as a small polaron", "of": {"carrier": "hole"}, "method": {"name": "r²SCAN supercell at one k-point, searched from several distortions in PBEsol, with the carrier's self-interaction avoided by taking its energy from an orbital of the distorted, neutral cell and its forces from a run with a twentieth of it", "program": "VASP 6.6.1, with our DFT code for the permittivities", "known_error": "In 34 cases in oxides and halides, of which only three were free holes, it agreed with measurement on whether a carrier traps itself."}, "notes": ["A starting distortion around a single atom was calculated for Cu and O, and for no other element.", "Only a few of the crystal's bonds and sites were distorted, so a trap elsewhere isn't ruled out.", "The remaining notes are on the crystal's structure and ground state.", "r²SCAN binds monovalent Cu in oxides too weakly against divalent Cu and the metal, by about 0.1 eV for each Cu atom in our test against measurement. So it makes Cu₂O unstable against CuO and Cu, though the real one is stable.", "r²SCAN puts Cu's and Ag's filled d levels too high, so such a compound's gap is typically 0.8 to 1.5 eV too narrow, and can close."], "values": {"trapping_energy_eV": 0.0}, "structure": {"cell": {"a": 2.864, "c": 11.775}, "sites": [["Ag", "1a", 0, 0, 0], ["Cu", "1d", "1/3", "2/3", 0.5], ["Al", "2i", "2/3", "1/3", 0.2606], ["O", "2g", 0, 0, 0.1794], ["O", "2h", "1/3", "2/3", 0.3421]], "relaxed_in": "r²SCAN", "starting_structure": "a calculated one from the Open Quantum Materials Database"}, "ground_state": {"method": "r²SCAN", "program": "our DFT code", "energy_above_hull_meV_per_atom": 27, "magnetic_order": "none"}, "notes_on_the_results": {"notes": ["The supercell has 96 atoms, and its images lie 9.9 Å apart. In that cell, at one mean-value k-point, away from Γ, VASP relaxed six starting distortions with PBEsol, in which none bound the hole, and then the likeliest of them with r²SCAN. In r²SCAN, at that k-point, the undistorted cell's highest filled orbital is 88% on Cu and 12% on O, counting only what lies within spheres about the atoms.", "No self-trapped hole was found. From the likeliest starting structure it spread too far to count as localised in both functionals, even when the forces that it exerts on the atoms were artificially increased. So the trapping energy is given as 0. A large polaron, wider than the cell, isn't ruled out."]}, "run_times": {"this_property": ["Our DFT code, r²SCAN single point (8 atoms, 128 k-points): 7 s on 4 vCPUs (AMD EPYC).", "Our DFT code, r²SCAN DFPT Γ-point phonons, permittivity and Born charges with their ground state (8 atoms, 300 k-points, further k-points of its own for the field's response): 18 s on 16 vCPUs (AMD EPYC).", "pydefect, finite-size charge corrections: 2 s on 4 vCPUs (AMD EPYC)."]}}